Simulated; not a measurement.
{"formula": "InAl3N4", "space_group": "Cm", "property": "point defect", "of": {"defect": "Al vacancy", "site": ["Al", "2a", 0.7546, 0, 0.0932]}, "method": {"name": "HSE06 supercell at one k-point, with the atoms held where r²SCAN left them after a search in PBEsol, and corrected for its size", "program": "VASP 6.6.1, with our DFT code for the band gap and the permittivities, and pydefect 0.10.1 for the correction", "known_error": "This sort of defect wasn't checked systematically, but donors' levels deeper than 0.1 eV were 0.3 eV from measured ones on average, and anion vacancies' 0.5 eV; it binds localised holes less deeply than our study in r²SCAN, by up to 2 eV in the widest gaps."}, "notes": ["At a charge of −1 or above, the vacancy's holes can bond the anions around it in many ways. So further starting structures brought those anions together, or moved one towards the empty site. The most promising new structures, if any, were also relaxed in r²SCAN, and count where it finds them clearly lower. A still lower one isn't ruled out.", "Each charge's spin was chosen at a k-point that splits degenerate levels, and in PBEsol unless another came close there, so a higher one may be the true one. Only the nearest neighbours are listed, so longer bonds may be left out.", "The remaining notes are on the crystal's structure and ground state.", "The gap in r²SCAN is typically 20 to 30% too narrow, by our tests."], "caution": "Some of these results are doubtful; see the notes after them.", "structure": {"cell": {"a": 11.774, "b": 3.202, "c": 5.575, "beta": 117.84}, "sites": [["In", "2a", 0, 0, 0], ["Al", "2a", 0.2443, 0, 0.5813], ["Al", "2a", 0.4968, 0, 0.5036], ["Al", "2a", 0.7546, 0, 0.0932], ["N", "2a", 0.2037, 0, 0.2049], ["N", "2a", 0.4232, 0, 0.734], ["N", "2a", 0.6861, 0, 0.6944], ["N", "2a", 0.9375, 0, 0.2983]], "relaxed_in": "r²SCAN", "starting_structure": "an ordered model of a disordered alloy, made by putting other elements into a structure from the Materials Project or the Crystallography Open Database and relaxing it with the learned potential PET-OMat"}, "values": {"host_band_gap_eV": 3.5, "stable_charges": null, "transition_levels": [{"charges": "+3/+2", "above_valence_band_eV": 0.48, "below_conduction_band_eV": 3.03}, {"charges": "+2/+1", "above_valence_band_eV": null, "below_conduction_band_eV": null}, {"charges": "+1/0", "above_valence_band_eV": null, "below_conduction_band_eV": null}, {"charges": "0/-1", "above_valence_band_eV": 1.26, "below_conduction_band_eV": 2.25}, {"charges": "-1/-2", "above_valence_band_eV": 1.72, "below_conduction_band_eV": 1.78}, {"charges": "-2/-3", "above_valence_band_eV": 2.23, "below_conduction_band_eV": 1.28}]}, "ground_state": {"method": "r²SCAN", "program": "our DFT code", "energy_above_hull_meV_per_atom": 85, "magnetic_order": "none"}, "notes_on_the_results": {"notes": ["Charges from +3 to −3 were calculated, in a supercell of 72 atoms whose images lie 9.6 Å apart. There, at one mean-value k-point, away from Γ, VASP relaxed 44 defect structures with PBEsol, and then, with r²SCAN, the best at each charge that the defect held. A relaxation stops, often at its first step in the second functional, once it is predicted to gain under 4 meV more in the first or 8 meV in the second, and that gain is counted. One that runs out of steps may have up to 50 meV left. The size correction (after Kumagai and Oba) uses a static permittivity of 8.7 to 9.7 by axis. Of three sites it is on the one that is lowest at a charge of −3, by 0.69 and 1.13 eV in PBEsol. Its other charges were started only there, and on another site its levels may differ.", "VASP then ran HSE06 on eight of the defect's structures and on the perfect cell, with the atoms held. Those are the states that were stable in r²SCAN or might become so, and the hybrid hasn't tested any other charge. The valence-band top is the perfect cell's highest level, moved by r²SCAN's step from its k-point to the true top, and the gap of 3.5 eV is HSE06's by our DFT code.", "A hybrid can put a charge's structures and spins in another order than r²SCAN does, and tends to favour bonds between anions. So any other one that r²SCAN had relaxed was to be repeated too, if by r²SCAN's differences of energy it would come within 0.2 eV of being stable in HSE06, or within 0.8 eV where it has more such bonds than r²SCAN's choice. That added one run, at a charge of +1. For the charge of +1, a state with two more such bonds and no unpaired electron lies 0.23 eV below the first one that HSE06 ran, and takes its place. r²SCAN had put it 0.08 eV above its own choice.", "The level (+3/+2) lies 0.48 eV above the valence-band top and 3.03 eV below the conduction-band bottom. (0/−1) lies 1.26 eV above the valence-band top and 2.25 eV below the conduction-band bottom. (−1/−2) lies 1.72 eV above the valence-band top and 1.78 eV below the conduction-band bottom. (−2/−3) lies 2.23 eV above the valence-band top and 1.28 eV below the conduction-band bottom.", "Counting from the valence-band top, the study from r²SCAN's energies, in the same gap, has (+3/+2) at 0.40 eV; (+2/0) at 0.68 eV; (0/−1) at 1.33 eV; (−1/−2) unsettled at 1.81 eV; (−2/−3) at 2.48 eV. That study's energy at a charge of −2 isn't plain r²SCAN's, whose self-interaction tends to spread a carrier. The trapped hole's energy is taken from its orbital, as calculated in the same structure without that carrier.", "At a charge of −3, its 4 nearest N (at first 1.91 to 1.98 Å away) move by 0.2 to 0.7 Å outwards. At a charge of −2, with one unpaired electron and 69% of the atoms' spin on one N, its 4 nearest N (at first 1.91 to 1.98 Å away) move by 0.3 to 0.7 Å outwards. At a charge of −1, with two unpaired electrons and 81% of the atoms' spin on three N, its 4 nearest N (at first 1.91 to 1.98 Å away) move about 0.3 Å outwards. At a charge of 0, with three unpaired electrons and 82% of the atoms' spin on four N, its 4 nearest N (at first 1.91 to 1.98 Å away) move about 0.3 Å outwards. At a charge of +1, one N atom nearby moves 2.1 Å, into the empty site, and then has 2 N at 1.39 Å. At a charge of +2, with one unpaired electron and 42% of the atoms' spin on one In and one N, one N atom nearby moves 2.1 Å, into the empty site, and then has 2 N at 1.38 Å. At a charge of +3, one N atom nearby moves 2.0 Å, into the empty site, and then has 2 N at 1.37 Å.", "At a charge of +1, HSE06 leaves a force of 1.8 eV/Å, net of any in the perfect cell, on an atom, so that state might gain up to some tenths of an eV by relaxing. With self-interaction taken out, the study in r²SCAN traps a hole 2.48 eV from the valence-band top, at a charge of −2. Methods can differ by half an eV or more on such a carrier, even on one structure.", "The study in r²SCAN has these doubts, which the hybrid hasn't tested. With the Fermi level at the valence-band top, In on Al's site and a distant vacancy of In together cost 0.5 eV less, so there this vacancy may turn into such a pair. With the Fermi level at the valence-band top, N on Al's site and a distant vacancy of N together cost 0.7 eV less, so there this vacancy may turn into such a pair.", "The charges +2 and +1 are stable by 0.11 eV at most, which is within this method's error, so they may not all be stable. HSE06 often makes so wide a gap too narrow, by a few tenths of an eV or, in the widest, by over 2 eV, so levels may lie further from one edge or both than is given, and one just inside the true gap may be missed.", "Separate calculations, on this crystal or similar ones, suggest that, at a charge of +3, +2 or 0, the vacancy may have a lower structure than this search found. So the values that this is estimated to change most aren't given, and others may be off by some tenths of an eV. The other values and notes are for the structures that were found, which may persist behind a barrier that wasn't calculated."]}, "run_times": {"this_property": ["Our DFT code, r²SCAN single point (8 atoms, 96 k-points): 5 s on 4 vCPUs (AMD EPYC).", "Our DFT code, HSE06 single point with band energies (8 atoms, 108 k-points, bands at 1 k-point): 18 s on 16 vCPUs (AMD EPYC).", "Our DFT code, r²SCAN single point with band energies (8 atoms, 225 k-points, bands at 4 k-points): 6 s on 4 vCPUs (AMD EPYC).", "Our DFT code, r²SCAN DFPT Γ-point phonons, permittivity and Born charges with their ground state (8 atoms, 160 k-points, further k-points of its own for the field's response): 17 s on 16 vCPUs (AMD EPYC).", "pydefect, finite-size charge corrections, 63 runs: 2 to 4 s each on 4 vCPUs, summing to 2.4 min.", "Its runs, timed or not, include those on the perfect crystal, and the semilocal search for the defect's structures."]}}